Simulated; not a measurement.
{"formula": "Ag2MoI4O14", "space_group": "C2/c", "property": "relaxed structure and ground state", "method": {"name": "optB88-vdW", "program": "VASP 6.6.1", "in_general": "The crystal is relaxed with density functional theory in VASP, a plane-wave PAW code, using optB88-vdW, a nonlocal van der Waals functional, with spin. DFT starts from a learned potential's guess (PET-MAD or PET-OMat) where that lies near the starting structure, and from the starting structure too where the guess goes far. A few collinear magnetic orders are tried wherever a moment survives, and the relaxation keeps the starting symmetry unless such an order lowers it. All this is at 0 K, for perfectly ordered crystals, without zero-point energy, spin–orbit coupling or a Hubbard U. VASP gives the energies, forces and stresses, and our own optimiser moves the atoms and the cell, with the stress corrected for the finite cutoff."}, "structure": {"cell": {"a": 12.441, "b": 5.719, "c": 17.5, "beta": 98.8}, "sites": [["Ag", "8f", 0.1706, 0.0008, 0.4613], ["Mo", "4e", 0, 0.9318, 0.25], ["I", "8f", 0.0454, 0.4179, 0.5897], ["I", "8f", 0.2146, 0.5036, 0.8254], ["O", "8f", 0.0146, 0.1457, 0.8592], ["O", "8f", 0.0476, 0.3018, 0.9984], ["O", "8f", 0.1121, 0.118, 0.2541], ["O", "8f", 0.116, 0.3642, 0.7461], ["O", "8f", 0.1188, 0.393, 0.3893], ["O", "8f", 0.1668, 0.2543, 0.5692], ["O", "8f", 0.234, 0.2583, 0.1213]], "relaxed_in": "optB88-vdW", "starting_structure": "a measured one from the Crystallography Open Database", "before_relaxation": {"space_group": "C2/c", "cell": {"a": 12.629, "b": 5.703, "c": 17.521, "beta": 99.78}, "sites": [["Ag", "8f", 0.1768, 0.0036, 0.461], ["Mo", "4e", 0, 0.9341, 0.25], ["I", "8f", 0.0413, 0.3962, 0.5886], ["I", "8f", 0.213, 0.4908, 0.8254], ["O", "8f", 0.0134, 0.1367, 0.8604], ["O", "8f", 0.0485, 0.3008, 0.9992], ["O", "8f", 0.1087, 0.1181, 0.2569], ["O", "8f", 0.1119, 0.3606, 0.7482], ["O", "8f", 0.127, 0.4086, 0.3911], ["O", "8f", 0.1612, 0.2468, 0.571], ["O", "8f", 0.2321, 0.2707, 0.1258]]}}, "values": {"volume_Å3_per_atom": 14.65, "density_g_per_cm3": 5.63, "formation_energy_eV_per_atom": -0.731, "band_gap_eV": 1.67, "least_direct_gap_eV": 1.79, "magnetic_order": "none"}, "measured": ["Measured at an unlisted temperature: a = 12.629 Å, b = 5.703 Å, c = 17.521 Å and β = 99.78° (Sun et al., Dalton Transactions, 2009; COD 7024506). The relaxed volume is 1.1% smaller. In the measured cell, the relaxed fractional coordinates put every atom within 0.14 Å of its measured place. One I atom's 3 nearest O in the measured crystal lie at a mean of 1.85 Å, and in the relaxed one the same atoms lie at a mean of 1.92 Å. Either the calculation or the measurement may be at fault, since published coordinates are often much less sure than the cell."], "notes_on_the_results": {"notes": ["Relaxed Ag₂MoI₄O₁₄: space group C2/c, 42 atoms in the primitive cell, 14.65 Å³ per atom, 5.63 g/cm³", "Neighbours: Ag has 6 O at 2.39 to 2.60 Å [distorted AgO₆ trigonal prism]. Mo has 6 O (2 at 1.75, 2 at 1.94 and 2 at 2.23 Å) [MoO₆ octahedron, uneven bonds, angles 76 to 105°]. I1 has 5 O (3 at 1.86 to 2.00 and 2 at 2.27 to 2.39 Å). I2 has 3 O (1 at 1.83, 1 at 1.85 and 1 at 1.88 Å) [IO₃ trigonal pyramid]. O1 has 1 Mo at 1.94 Å, 1 I at 2.00 Å (Mo–O–I 129°) and 1 Ag at 2.57 Å. O2 and O5 have 2 I (1 at 1.85 to 1.90 and 1 at 2.27 to 2.39 Å) and 1 Ag at 2.46 to 2.60 Å. O3 has 1 Mo at 1.75 Å. O4 has 1 I at 1.88 Å and 1 Mo at 2.23 Å (I–O–Mo 131°). O6 has 1 I at 1.86 Å and 2 Ag at 2.39 and 2.58 Å. O7 has 1 I at 1.83 Å and 1 Ag at 2.44 Å (I–O–Ag 127°). The shortest Ag–Ag distance is 3.61 Å and Ag–Mo 3.99 Å.", "Formation energy: −0.731 eV per atom, from fcc Ag (space group Fm-3m), bcc Mo (space group Im-3m), solid I₂ (space group Cmce) and O₂ molecules.", "Magnetism: no moments survive from a start with parallel spins.", "Band gap (optB88-vdW): 1.67 eV, indirect, from the zone-boundary point k = (1, 0, 0) to a point near k = (0.06, 0.45, 0.02). The least direct gap is 1.79 eV, at a point near k = (0.06, 0.45, 0.02). Here k is in the reciprocal axes of the conventional cell."]}, "run_times": {"this_calculation": ["The learned potential PET-MAD, first guess at the structure, which DFT may not use (42 atoms): 20 s on 4 vCPUs (AMD EPYC).", "VASP, optB88-vdW single point (42 atoms, 12 k-points, spin-polarised, light settings): 4.2 min on 32 vCPUs (AMD EPYC).", "The learned potential PET-OMat, finite-difference Hessian to precondition DFT's relaxation, 2 runs (42 atoms): 12 to 14 s each on 4 vCPUs (Intel Xeon).", "VASP, optB88-vdW relaxation, 2 runs (42 atoms): 11 min (12 k-points, 5 steps) and 31 min (48 k-points, 3 steps) on 32 vCPUs.", "VASP, optB88-vdW single point with band energies (42 atoms, 15 k-points, bands at 118 k-points): 35 min on 32 vCPUs (AMD EPYC).", "Together these used 44 vCPU-hours."]}}